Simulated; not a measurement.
{"formula": "K5Pb2S5", "space_group": "C2/m", "property": "Bader charges", "method": {"name": "r²SCAN+rVV10, with Bader's analysis of the density", "program": "our DFT code", "known_error": "In our tests on over 100 crystals, our DFT code's and VASP's mean charges of an element differed by 0.01 e in the median, and by about 0.3 e at most, in perchlorates, where our DFT code's match a calculation with all the electrons."}, "notes": ["Sites are numbered by element in the order of the structure's list, and are given only where an element's atoms differ by 0.05 e or more.", "A Bader charge is not an oxidation state: in a salt it's usually smaller, and in an alloy it also counts how the atoms share the space.", "Our own script averages the atoms' charges, and gives any maximum of the density on a bond between two like atoms of a non-metal or metalloid to those atoms.", "Electrons between the atoms, as in an electride, count as an atom's unless the density has a maximum there.", "The values leave out spin–orbit coupling."], "values": {"mean_charges_e": {"K": 0.81, "Pb": 0.9, "S": -1.17}, "charges_of_unlike_sites_e": {"S1": -1.11, "S2": -1.17, "S3": -1.19}, "mean_basin_volumes_Å3": {"K": 22.4, "Pb": 29.4, "S": 39.1}}, "structure": {"cell": {"a": 14.289, "b": 4.493, "c": 12.159, "beta": 109.96}, "sites": [["K", "2a", 0, 0, 0], ["K", "4i", 0.1619, 0, 0.5593], ["K", "4i", 0.245, 0, 0.8595], ["Pb", "4i", 0.4503, 0, 0.703], ["S", "2d", 0, 0.5, 0.5], ["S", "4i", 0.1644, 0, 0.289], ["S", "4i", 0.3969, 0, 0.1095]], "relaxed_in": "r²SCAN+rVV10", "starting_structure": "a calculated one from the Alexandria database"}, "ground_state": {"method": "r²SCAN+rVV10", "program": "our DFT code", "energy_above_hull_meV_per_atom": 45, "magnetic_order": "none"}, "run_times": {"this_property": ["Our DFT code, r²SCAN+rVV10 single point with Bader charges (12 atoms, 288 k-points): 44 s on 16 vCPUs (Intel Xeon)."]}}